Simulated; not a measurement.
{"material": "amorphous SiO₂/largely crystalline HfO₂ with an oxide layer of 50% Ba and 50% Dy", "family": "dipole layers between amorphous silica and largely crystalline hafnia", "design": {"dopant": "Dy", "codopant": "Ba", "share": 50}, "added_cations_1e14_per_cm2": {"Ba": 3.63, "Dy": 3.63}, "method": "Learned potentials made this structure. NEP89 quenched the two films, and PET-MAD relaxed them, and then, with every mass set to 25 u, melted the middle of the stack at 5000 K, held it at 3200 K for 4.5 ps, cooled it to 1400 K in 9 ps and then to 100 K, and relaxed it. r²SCAN in our DFT code at 500 eV (PAW, Γ point, dipole correction) then relaxed it for up to 12 steps, towards 0.12 eV/Å. Atoms tagged 0 stayed where the potentials put them, and those tagged 2 moved as one body. The undoped stacks' and crystalline oxides' values were calculated beforehand in our DFT code, with the same PAW files. A threshold shift is the vacuum step of a blank, which is the same stack with a layer of HfO₂, less this stack's. The learned potential is poor for open 4f shells, so it melted Y in place of Dy, and only the DFT relaxation tells the two apart. There Dy is trivalent, with its 4f electrons held in the core, so their levels are left out of the gap.", "check_against_measurements": "This method missed its check: for six elements, differences between mean shifts were 0.32 V off, where 0.25 was allowed and predicting no change gives 0.44. That supports a large change's direction, and not its size. The other quantities are unchecked. No measured shift was compared for Ba. Measured with Dy alone, in other stacks: about −0.25 V from a 1 nm cap, of which an unknown share reached the interface (Van Elshocht et al., Journal of Vacuum Science and Technology B 27, 209, 2009).", "limits": "There is no silicon channel, gate metal or fixed charge, and the layer was put at the interface by hand. The potentials have no explicit long-range electrostatics. PET-MAD's energies favour large dipoles more than r²SCAN's do, so it probably exaggerates differences between layers. The slab's free faces can set its gap. The melt's height is fixed by an assumed volume for each oxide, which the added thickness mostly repeats.", "note": "This is one small glass. Its step scatters from glass to glass by 0.6 to 1.2 V, depending on the layer, so only the mean of many is a prediction. A state's shares are as our DFT code divides it among the atoms, and another division would give other shares.", "caution": "Some of these results are doubtful; see the notes after them.", "zero_of_the_shifts": "The blank only adds HfO₂ to HfO₂, which should shift nothing, yet its vacuum step lies 0.26 ± 0.05 V from that of the stack with no layer, for an unknown cause. So the zero of these shifts is unsure by about that much, and those from the blank were mostly more negative than the measured ones.", "threshold_shift_of_all_cells_V": {"mean": -0.98, "standard_error": 0.08, "cells": 128, "mean_from_the_stack_with_no_layer": -0.715}, "r2SCAN": {"vacuum_step_hafnia_less_silica_eV": -0.983, "slab_gap_eV": 4.426, "highest_filled_state_shares": {"O": 0.95, "Si": 0.0, "Hf": 0.03, "Dy": 0.01, "Ba": 0.02}, "lowest_empty_state_shares": {"O": 0.4, "Si": 0.0, "Hf": 0.59, "Dy": 0.0, "Ba": 0.0}, "threshold_shift_V": -0.406, "largest_force_left_eV_per_angstrom": 0.102, "dopants": {"Ba": {"effective_coordination_number": 6.34, "oxygen_bond_angstrom": 2.757, "share_of_its_oxygens_on_Si": 0.41, "share_of_its_oxygens_on_Hf": 0.7}, "Dy": {"effective_coordination_number": 4.42, "oxygen_bond_angstrom": 2.206, "share_of_its_oxygens_on_Si": 0.39, "share_of_its_oxygens_on_Hf": 0.56}}, "Si_O_Si_bridges": 41, "oxygens_on_one_Si": 14, "O_O_bonds": 0}, "structure_from_the_learned_potentials": {"cell_angstrom": [10.5, 10.5, 29.0], "elements": "O O O Si O O Si Si O O O O O O Si O O Si Si O O O Si O O Si Si Si Si O O O Si Si O O O O O O O O O Si O Si O O O O O O Si Si Si O Si O Si O Si O O Si O Si Si O O O O O O O Hf O O O Hf O O O Hf O O O O Hf Hf Hf O Hf Hf Hf O Hf Hf O Hf O Hf Hf O O O Hf Hf O O O O O Hf O O O Hf O O O Hf Hf O Hf O Hf Hf O O O O O O O O O Hf O O O O O O O Dy Dy Dy O O O O Ba O O O O Ba O Ba O Ba Dy", "tags": "001010111011001110000110000011110101011110001100110011000111111100001100212122211211121222112121112111212212211112122212222121111112221122221212111111111111111111", "positions_angstrom": [[1.993, 1.491, 8.632], [4.124, 2.274, 7.235], [1.746, 9.488, 12.028], [9.264, 4.665, 5.711], [9.241, 0.427, 12.277], [5.684, 2.677, 5.204], [4.545, 10.073, 9.265], [4.225, 4.079, 12.376], [8.917, 3.85, 9.552], [8.797, 4.752, 7.266], [8.935, 8.082, 12.075], [0.395, 5.756, 9.499], [2.145, 7.383, 7.695], [10.11, 0.345, 8.388], [5.028, 4.692, 9.557], [8.065, 1.507, 9.678], [3.682, 2.591, 11.954], [0.971, 0.713, 7.625], [4.201, 2.12, 5.629], [4.209, 0.537, 5.267], [8.827, 8.846, 5.721], [6.147, 1.821, 12.208], [8.558, 0.163, 8.988], [0.707, 1.694, 6.342], [6.186, 9.282, 5.7], [2.077, 8.446, 6.463], [9.853, 7.606, 6.03], [4.667, 9.713, 6.088], [4.64, 1.264, 11.767], [6.365, 7.081, 11.251], [6.734, 1.471, 17.276], [3.745, 3.73, 9.226], [0.854, 7.152, 8.66], [6.931, 2.339, 18.631], [7.365, 2.613, 7.334], [5.179, 4.579, 11.165], [4.688, 10.034, 7.677], [2.996, 9.769, 9.592], [0.85, 5.798, 14.847], [8.681, 5.782, 11.192], [3.57, 7.732, 11.149], [10.065, 7.369, 7.657], [2.804, 2.816, 5.056], [7.881, 3.848, 8.252], [4.857, 0.884, 10.18], [6.345, 2.617, 13.652], [1.689, 9.894, 7.067], [1.978, 3.761, 7.333], [5.746, 3.443, 18.881], [4.73, 6.274, 9.316], [3.549, 8.567, 5.787], [7.71, 10.076, 7.724], [2.385, 8.836, 10.725], [9.842, 4.905, 10.424], [2.926, 2.761, 8.202], [8.186, 3.61, 5.038], [1.425, 3.113, 5.948], [5.465, 8.848, 9.748], [8.402, 9.639, 11.821], [5.339, 3.937, 13.601], [5.034, 7.45, 10.407], [9.062, 6.443, 18.213], [7.108, 9.55, 12.842], [7.786, 6.864, 12.005], [9.304, 6.249, 5.294], [7.235, 2.443, 5.712], [7.643, 9.903, 6.113], [7.726, 0.898, 5.422], [6.458, 4.397, 8.847], [2.969, 4.915, 12.875], [0.268, 4.088, 5.378], [0.856, 7.983, 5.479], [8.385, 4.801, 23.91], [8.998, 10.103, 18.147], [1.84, 3.048, 23.534], [4.041, 2.138, 17.624], [8.382, 1.302, 23.905], [0.369, 10.05, 22.148], [9.755, 8.299, 22.435], [4.479, 9.796, 17.998], [7.395, 6.664, 13.555], [0.367, 3.051, 22.146], [5.25, 8.044, 17.266], [3.819, 7.216, 16.198], [2.009, 3.166, 18.807], [3.092, 10.056, 21.95], [5.778, 1.804, 14.9], [1.841, 10.049, 23.536], [1.841, 6.548, 23.529], [7.092, 6.549, 23.537], [0.123, 2.037, 17.23], [3.826, 2.989, 19.556], [4.507, 8.301, 22.432], [0.356, 9.83, 19.09], [3.135, 8.301, 23.902], [3.407, 9.96, 19.728], [8.555, 8.194, 17.363], [8.691, 8.975, 15.46], [7.088, 3.049, 23.534], [1.951, 0.384, 18.624], [5.006, 0.726, 16.425], [0.074, 6.7, 19.448], [0.692, 1.3, 23.962], [6.916, 7.251, 16.38], [3.135, 4.799, 23.9], [9.755, 1.299, 22.434], [7.075, 8.423, 14.533], [5.944, 8.303, 23.962], [5.617, 3.048, 22.144], [5.704, 9.442, 15.65], [6.924, 1.209, 19.824], [1.036, 1.59, 14.107], [2.224, 0.014, 13.86], [3.094, 6.551, 21.946], [1.84, 8.508, 19.828], [5.62, 6.551, 22.148], [4.502, 1.299, 22.434], [0.694, 4.802, 23.96], [9.65, 8.442, 20.259], [8.343, 10.05, 21.951], [7.09, 10.05, 23.534], [9.753, 4.8, 22.435], [8.385, 8.299, 23.908], [2.08, 2.051, 16.918], [0.694, 8.297, 23.961], [3.367, 6.631, 19.774], [7.926, 10.077, 19.875], [7.043, 8.587, 18.754], [3.084, 0.628, 15.685], [9.825, 0.89, 20.199], [10.027, 4.954, 20.271], [8.342, 6.55, 21.952], [0.37, 6.549, 22.14], [5.943, 4.799, 23.959], [4.205, 1.21, 20.34], [1.813, 6.176, 18.582], [4.506, 4.799, 22.43], [5.941, 1.299, 23.961], [3.088, 3.045, 21.947], [3.134, 1.301, 23.91], [4.125, 4.849, 20.36], [8.339, 3.053, 21.95], [4.422, 8.301, 20.343], [5.621, 10.05, 22.141], [10.288, 2.911, 19.256], [8.664, 2.353, 11.557], [1.363, 3.866, 13.948], [8.384, 9.555, 10.179], [10.44, 3.98, 11.615], [1.553, 8.842, 14.682], [2.476, 3.581, 15.758], [0.817, 7.133, 12.76], [0.204, 8.299, 17.679], [3.998, 0.2, 12.769], [7.919, 2.907, 13.647], [4.87, 6.469, 18.479], [7.118, 5.525, 19.714], [8.259, 3.238, 18.615], [8.994, 1.149, 15.503], [1.125, 8.072, 9.979], [4.738, 4.661, 16.188], [1.648, 7.274, 16.197]]}, "structure_after_r2SCAN": {"cell_angstrom": [10.5, 10.5, 29.0], "elements": "O O O Si O O Si Si O O O O O O Si O O Si Si O O O Si O O Si Si Si Si O O O Si Si O O O O O O O O O Si O Si O O O O O O Si Si Si O Si O Si O Si O O Si O Si Si O O O O O O O Hf O O O Hf O O O Hf O O O O Hf Hf Hf O Hf Hf Hf O Hf Hf O Hf O Hf Hf O O O Hf Hf O O O O O Hf O O O Hf O O O Hf Hf O Hf O Hf Hf O O O O O O O O O Hf O O O O O O O Dy Dy Dy O O O O Ba O O O O Ba O Ba O Ba Dy", "tags": "001010111011001110000110000011110101011110001100110011000111111100001100212122211211121222112121112111212212211112122212222121111112221122221212111111111111111111", "positions_angstrom": [[1.993, 1.491, 8.632], [4.124, 2.274, 7.235], [1.834, 9.296, 12.089], [9.264, 4.665, 5.711], [9.608, 0.191, 12.114], [5.684, 2.677, 5.204], [4.584, 10.008, 9.26], [4.591, 3.873, 12.449], [9.033, 3.657, 9.422], [8.797, 4.752, 7.266], [9.121, 7.848, 11.976], [0.492, 5.676, 9.359], [2.145, 7.383, 7.695], [10.11, 0.345, 8.388], [5.065, 4.604, 9.58], [8.07, 1.348, 9.765], [3.967, 2.385, 12.111], [0.971, 0.713, 7.625], [4.201, 2.12, 5.629], [4.209, 0.537, 5.267], [8.827, 8.846, 5.721], [6.418, 1.547, 12.155], [8.584, 0.068, 8.994], [0.707, 1.694, 6.342], [6.186, 9.282, 5.7], [2.077, 8.446, 6.463], [9.853, 7.606, 6.03], [4.667, 9.713, 6.088], [4.895, 1.061, 11.751], [6.469, 7.006, 11.167], [7.374, 0.84, 17.112], [3.759, 3.666, 9.273], [0.854, 7.152, 8.66], [7.617, 1.701, 18.468], [7.365, 2.613, 7.334], [5.376, 4.404, 11.15], [4.688, 10.034, 7.677], [3.042, 9.722, 9.654], [1.226, 5.338, 14.808], [8.742, 5.639, 10.87], [3.648, 7.636, 11.145], [10.065, 7.369, 7.657], [2.804, 2.816, 5.056], [7.881, 3.848, 8.252], [4.976, 0.815, 10.134], [6.737, 2.294, 13.583], [1.689, 9.894, 7.067], [1.978, 3.761, 7.333], [6.437, 2.784, 18.764], [4.725, 6.169, 9.349], [3.549, 8.567, 5.787], [7.71, 10.076, 7.724], [2.447, 8.724, 10.743], [9.964, 4.761, 10.236], [2.926, 2.761, 8.202], [8.186, 3.61, 5.038], [1.425, 3.113, 5.948], [5.493, 8.752, 9.681], [8.666, 9.447, 11.739], [5.797, 3.667, 13.558], [5.097, 7.368, 10.383], [9.784, 5.835, 17.964], [7.464, 9.394, 12.858], [7.927, 6.664, 11.79], [9.304, 6.249, 5.294], [7.235, 2.443, 5.712], [7.643, 9.903, 6.113], [7.726, 0.898, 5.422], [6.49, 4.408, 8.834], [3.377, 4.724, 13.007], [0.268, 4.088, 5.378], [0.856, 7.983, 5.479], [9.152, 4.144, 23.701], [9.73, 9.473, 17.941], [2.608, 2.391, 23.325], [4.666, 1.611, 17.474], [9.15, 0.644, 23.697], [1.137, 9.392, 21.94], [10.523, 7.641, 22.226], [5.185, 9.229, 17.838], [7.647, 6.287, 13.326], [1.135, 2.393, 21.938], [5.978, 7.49, 17.104], [4.535, 6.666, 16.055], [2.641, 2.56, 18.71], [3.86, 9.399, 21.742], [6.193, 1.501, 14.854], [2.609, 9.392, 23.327], [2.609, 5.89, 23.321], [7.86, 5.891, 23.329], [0.752, 1.4, 17.149], [4.485, 2.36, 19.42], [5.275, 7.644, 22.223], [1.098, 9.194, 18.878], [3.903, 7.644, 23.693], [4.132, 9.336, 19.558], [9.291, 7.602, 17.105], [9.382, 8.472, 15.218], [7.856, 2.391, 23.326], [2.672, -0.201, 18.499], [5.597, 0.196, 16.294], [0.796, 6.056, 19.198], [1.46, 0.643, 23.753], [7.614, 6.759, 16.143], [3.903, 4.141, 23.691], [10.523, 0.642, 22.226], [7.679, 8.025, 14.364], [6.712, 7.646, 23.754], [6.385, 2.391, 21.935], [6.327, 8.952, 15.505], [7.687, 0.561, 19.643], [1.526, 1.173, 14.248], [2.655, -0.422, 13.851], [3.862, 5.893, 21.737], [2.588, 7.862, 19.602], [6.388, 5.894, 21.939], [5.27, 0.641, 22.226], [1.462, 4.145, 23.751], [10.408, 7.792, 20.048], [9.111, 9.392, 21.742], [7.858, 9.392, 23.325], [10.521, 4.142, 22.226], [9.153, 7.642, 23.699], [2.682, 1.536, 16.795], [1.462, 7.639, 23.752], [4.1, 6.007, 19.568], [8.676, 9.422, 19.676], [7.788, 7.953, 18.538], [3.659, 0.096, 15.606], [10.553, 0.22, 20.02], [10.738, 4.331, 20.058], [9.11, 5.892, 21.743], [1.137, 5.891, 21.932], [6.711, 4.142, 23.75], [4.961, 0.576, 20.145], [2.554, 5.551, 18.353], [5.274, 4.142, 22.221], [6.709, 0.641, 23.752], [3.856, 2.388, 21.738], [3.902, 0.644, 23.701], [4.838, 4.224, 20.155], [9.107, 2.396, 21.741], [5.166, 7.668, 20.14], [6.389, 9.393, 21.933], [10.942, 2.26, 19.148], [9.032, 2.156, 11.48], [1.894, 3.47, 14.012], [8.514, 9.365, 10.105], [10.614, 3.877, 11.416], [2.149, 8.321, 14.618], [3.055, 3.168, 15.737], [0.999, 6.803, 12.791], [0.941, 7.688, 17.467], [4.294, -0.122, 12.635], [8.31, 2.568, 13.551], [5.619, 5.867, 18.284], [7.865, 4.9, 19.5], [8.939, 2.609, 18.385], [9.545, 0.72, 15.4], [1.158, 8.002, 10.007], [5.403, 4.093, 16.196], [2.369, 6.685, 16.042]]}, "notes_on_the_results": {"known_limit": "Where our DFT code holds a lanthanide's 4f shell in the core, it uses pslibrary's PAW files with an added f projector. That projector was set by agreement with VASP, so a repeat in VASP isn't wholly independent. "}, "run_times": ["melt and quench of 2 cells with the learned potential PET-MAD, 64 runs (162 atoms): 2,044 to 5,319 s each on 4 vCPUs (AMD EPYC, Intel Xeon).", "r²SCAN relaxation in our DFT code, 128 runs (162 atoms): 120 to 1,355 s each on 16 vCPUs (AMD EPYC, Intel Xeon).", "HSE06 single point in our DFT code, 4 runs (162 atoms): 487 to 841 s each on 16 vCPUs (AMD EPYC)."]}